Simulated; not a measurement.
{"formula": "LiIn3F6", "space_group": "Fm-3m", "property": "electric field gradients and quadrupole couplings", "method": {"name": "r²SCAN", "program": "dft", "known_error": "In our tests on 74 crystals, 83 quadrupole couplings of various elements lay typically 10% from the measured ones, and within 25% four times in five, though small ones can be far off."}, "notes": ["The gradients are for atoms at rest. Vzz is the tensor's principal value of largest size. A site's number counts its element's sites in the structure's order.", "Spin–orbit coupling is left out, which can move the gradients at and beside In. In our tests it moved some heavy elements' by next to nothing, and Bi's in Bi₂Se₃ by over half.", "The remaining notes are on the crystal's structure and ground state.", "The gap of a halide in r²SCAN is typically 25 to 35% too narrow, by our tests."], "values": {"sites": {"Li": {"Vzz_1e21_V_per_m2": 0.0}, "In1": {"Vzz_1e21_V_per_m2": 0.0}, "In2": {"Vzz_1e21_V_per_m2": 0.0}, "F": {"Vzz_1e21_V_per_m2": 7.16, "asymmetry": 0.0, "Vzz_axis": "along ⟨100⟩ (along its bonds to In and Li)"}}}, "structure": {"cell": {"a": 8.375}, "sites": [["Li", "4a", 0, 0, 0], ["In", "4b", 0.5, 0.5, 0.5], ["In", "8c", 0.25, 0.25, 0.25], ["F", "24e", 0.2504, 0, 0]], "relaxed_in": "r²SCAN", "starting_structure": "a calculated one from the Alexandria database"}, "ground_state": {"method": "r²SCAN", "program": "dft", "energy_above_hull_meV_per_atom": 74, "magnetic_order": "none"}, "notes_on_the_results": {"notes": ["Among the atoms of F, Vzz lies along 3 different directions.", "By Löwdin's projections, F's p orbital along the axis of Vzz holds 1.83 electrons, and the two across it 1.91 each on average. These counts move charge from anions to cations, so they compare only between sites with like neighbours, and to about 0.03 electron. In our tests an imbalance of under 0.2 electron followed the gradient poorly."]}, "run_times": {"this_property": ["r²SCAN single point with electric field gradients (10 atoms, 7×7×7 k-mesh): 9 s on 4 vCPUs (Intel Xeon).", "r²SCAN single point (10 atoms, 7×7×7 k-mesh): 9 s on 4 vCPUs (Intel Xeon).", "Together these used 72 vCPU-seconds."]}}